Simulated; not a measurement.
{"formula": "C8H12N8O5", "space_group": "P-1", "property": "band gap", "method": {"name": "HSE06, without phonons or spin–orbit coupling, but for the values that name the coupling", "program": "dft", "known_error": "In our tests on crystals of molecules or rare-gas atoms, HSE06's gap was 2 to 4.6 eV narrower than our G₀W₀'s and 3.8 narrower than one measured band gap, though 0.3 above one edge of absorption."}, "notes": ["Coordinates of k are in the reciprocal axes of the conventional cell."], "structure": {"cell": {"a": 7.992, "b": 8.152, "c": 9.688, "alpha": 112.22, "beta": 99.64, "gamma": 97.64}, "sites": [["C", "2i", 0.0694, 0.195, 0.234], ["C", "2i", 0.1464, 0.8411, 0.4247], ["C", "2i", 0.2067, 0.7038, 0.0264], ["C", "2i", 0.2265, 0.8503, 0.2966], ["C", "2i", 0.2361, 0.4585, 0.4431], ["C", "2i", 0.2907, 0.3782, 0.2075], ["C", "2i", 0.3609, 0.9844, 0.3179], ["C", "2i", 0.4215, 0.9859, 0.1874], ["H", "2i", 0.0443, 0.2781, 0.4636], ["H", "2i", 0.0505, 0.6155, 0.1446], ["H", "2i", 0.0966, 0.0392, 0.9274], ["H", "2i", 0.1322, 0.9598, 0.7398], ["H", "2i", 0.1879, 0.5317, 0.6558], ["H", "2i", 0.2189, 0.3249, 0.7688], ["H", "2i", 0.3072, 0.1687, 0.6975], ["H", "2i", 0.3526, 0.6825, 0.642], ["H", "2i", 0.3572, 0.3359, 0.0036], ["H", "2i", 0.3811, 0.8457, 0.9546], ["H", "2i", 0.4202, 0.0912, 0.4302], ["H", "2i", 0.4854, 0.5257, 0.1653], ["O", "2i", 0.0088, 0.7218, 0.3827], ["O", "2i", 0.1416, 0.579, 0.8994], ["O", "2i", 0.2203, 0.9483, 0.5591], ["O", "2i", 0.3241, 0.2817, 0.7883], ["O", "2i", 0.4616, 0.8954, 0.8093], ["N", "2i", 0.0627, 0.9462, 0.8154], ["N", "2i", 0.1069, 0.3066, 0.3855], ["N", "2i", 0.1512, 0.7155, 0.1552], ["N", "2i", 0.162, 0.2258, 0.1413], ["N", "2i", 0.2608, 0.5647, 0.5905], ["N", "2i", 0.3303, 0.4987, 0.3557], ["N", "2i", 0.34, 0.8423, 0.049], ["N", "2i", 0.3862, 0.4138, 0.1184]], "relaxed_in": "r²SCAN+rVV10", "starting_structure": "a measured one from the Crystallography Open Database"}, "values": {"band_gap_eV": 4.25, "gap_type": "indirect, but nearly direct", "valence_top_at": "zone-boundary point k = (0, 0, 0.5)", "conduction_bottom_at": "zone-boundary point k = (0.5, 0, −0.5)", "least_direct_gap_eV": 4.27, "least_direct_gap_at": "zone-boundary point k = (0.5, 0, −0.5)", "band_gap_with_spin_orbit_eV": 4.25}, "ground_state": {"method": "r²SCAN+rVV10", "program": "dft", "energy_above_hull_meV_per_atom": 53, "band_gap_eV": 3.32, "magnetic_order": "none"}, "notes_on_the_results": {"notes": ["Spin–orbit coupling doesn't change the gap in r²SCAN on this structure, and so is taken not to change HSE06's."]}, "run_times": {"this_property": ["HSE06 single point with band energies (66 atoms, 12 k-points, bands at 7 k-points): 63 s on 16 vCPUs (Intel Xeon).", "r²SCAN single point, 2 runs (66 atoms): 11 s (80 k-points) and 21 s (18 k-points) on 16 vCPUs.", "r²SCAN single point with band energies, 3 runs (66 atoms, 18 k-points): from 17 s (bands at 15 k-points) to 37 s (bands at 84 k-points) on 16 vCPUs (Intel Xeon), summing to 80 s.", "r²SCAN+SOC single point with band energies (66 atoms, 18 k-points, with a search for the band edges over many further k-points): 30 s on 16 vCPUs (Intel Xeon).", "Together these used 55 vCPU-minutes.", "Of these, the runs added for a study of the band edges with spin–orbit coupling (methods run: r²SCAN, r²SCAN+SOC) used 38 vCPU-minutes.", "A calculation may also rest on runs that weren't added for it."]}}